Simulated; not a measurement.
{"series": "Core levels after adsorption of MeNH2 on the metals, nitrides and oxides that meet in selective deposition", "what_changes": "the surface", "about": "These values are gathered from the members' own records, and the series may have further members that aren't given here. A pair of members is compared in the methods that have both. The methods disagree on it if two put it in opposite orders, each by more than any stated margin, and it's otherwise too close to tell if one is within that margin. Signs are counted likewise. A percentage is null where the mean size is within the margin. Agreement between methods doesn't show that they're right.", "quantities": [{"quantity": "N 1s binding energy from the Fermi level, in eV", "methods_and_checks": ["Plane-wave PAW DFT in VASP 6.6.1, as the difference of total energies with and without a core hole, corrected on a surface for the hole's periodic images. Each functional takes the same structure, which r²SCAN+rVV10 in our DFT code relaxed, mostly from a learned potential's proposal. Each element's binding energies are tied to one measured line, so the functionals' agreement on their size shows little, and it's their changes between members that test them. The runs have a frozen core, and on our test molecules r²SCAN's 2p shifts of Al, Si, P and S were on average 6 to 7% larger than all-electron PySCF's, by up to 0.6 eV, and some metals' were off by as large a share or more. A small shift whose initial- and final-state parts nearly cancel can be off by a larger one. A member with unlike atoms of an element gives the sort that its note names. Unless the quantity names an element, that atom can be of another element from one member to the next, as the one that binds comes first. Outside metals each face has its own zero, its vacuum level, so a change of binding energy between faces includes that of their potentials, and spectra wouldn't show it as it stands. Members can differ in their site and coverage, and their own records have the known errors."], "members": [{"member": "bare Cu(111)", "note": "1s of N in MeNH2, bonded to 2 H and C, and to Cu of the surface; its sort is unchecked against measurements", "r²SCAN": 399.88, "RPBE": 399.89, "PBEsol": 399.85}, {"member": "bare Ru(0001)", "note": "1s of N in MeNH2, bonded to 2 H and C, and to Ru of the surface; its sort is unchecked against measurements", "r²SCAN": 399.83, "RPBE": 399.83, "PBEsol": 399.81}, {"member": "Ru(0001), with a quarter layer of O in hcp hollows (2×2)", "note": "1s of N in MeNH2, bonded to 2 H and C, and to Ru of the surface; its sort is unchecked against measurements", "r²SCAN": 399.76, "RPBE": 399.8, "PBEsol": 399.77}, {"member": "bare Mo(110)", "note": "1s of N in MeNH2, bonded to 2 H and C, and to Mo of the surface; its sort is unchecked against measurements", "r²SCAN": 400.02, "RPBE": 400.01, "PBEsol": 400.0}, {"member": "bare TiN(100)", "note": "1s of N in MeNH2, bonded to 2 H and C, and to Ti of the surface; its sort is unchecked against measurements", "r²SCAN": 400.92, "RPBE": 400.82, "PBEsol": 400.82}], "agreement": {"margin": 0.1, "all methods": {"on_each_member's_sign": {"agree": 5, "disagree": 0}, "on_each_pair's_order": {"agree": 7, "disagree": 0, "too_close_to_tell": 3}}, "RPBE against r²SCAN": {"on_each_member's_sign": {"agree": 5, "disagree": 0}, "on_each_pair's_order": {"agree": 7, "disagree": 0, "too_close_to_tell": 3}, "mean_difference": -0.012, "mean_absolute_difference_as_percent_of_the_mean_size": 0.0, "mean_absolute_difference_in_changes_between_members_as_percent_of_their_mean_size": 12.0}, "PBEsol against r²SCAN": {"on_each_member's_sign": {"agree": 5, "disagree": 0}, "on_each_pair's_order": {"agree": 7, "disagree": 0, "too_close_to_tell": 3}, "mean_difference": -0.032, "mean_absolute_difference_as_percent_of_the_mean_size": 0.0, "mean_absolute_difference_in_changes_between_members_as_percent_of_their_mean_size": 9.2}}}, {"quantity": "shift from free MeNH2's N bonded to 2 H and C, in eV", "methods_and_checks": ["Plane-wave PAW DFT in VASP 6.6.1, as the difference of total energies with and without a core hole, corrected on a surface for the hole's periodic images. Each functional takes the same structure, which r²SCAN+rVV10 in our DFT code relaxed, mostly from a learned potential's proposal. Each element's binding energies are tied to one measured line, so the functionals' agreement on their size shows little, and it's their changes between members that test them. The runs have a frozen core, and on our test molecules r²SCAN's 2p shifts of Al, Si, P and S were on average 6 to 7% larger than all-electron PySCF's, by up to 0.6 eV, and some metals' were off by as large a share or more. A small shift whose initial- and final-state parts nearly cancel can be off by a larger one. A member with unlike atoms of an element gives the sort that its note names. Unless the quantity names an element, that atom can be of another element from one member to the next, as the one that binds comes first. Outside metals each face has its own zero, its vacuum level, so a change of binding energy between faces includes that of their potentials, and spectra wouldn't show it as it stands. Members can differ in their site and coverage, and their own records have the known errors."], "members": [{"member": "bare Cu(111)", "note": "1s of N in MeNH2, bonded to 2 H and C, and to Cu of the surface; counted from free MeNH2's N bonded to 2 H and C; its sort is unchecked against measurements", "r²SCAN": -0.37, "RPBE": -0.58, "PBEsol": -0.37}, {"member": "bare Ru(0001)", "note": "1s of N in MeNH2, bonded to 2 H and C, and to Ru of the surface; counted from free MeNH2's N bonded to 2 H and C; its sort is unchecked against measurements", "r²SCAN": -0.22, "RPBE": -0.38, "PBEsol": -0.16}, {"member": "Ru(0001), with a quarter layer of O in hcp hollows (2×2)", "note": "1s of N in MeNH2, bonded to 2 H and C, and to Ru of the surface; counted from free MeNH2's N bonded to 2 H and C; its sort is unchecked against measurements", "r²SCAN": -0.12, "RPBE": -0.25, "PBEsol": -0.08}, {"member": "bare Mo(110)", "note": "1s of N in MeNH2, bonded to 2 H and C, and to Mo of the surface; counted from free MeNH2's N bonded to 2 H and C; its sort is unchecked against measurements", "r²SCAN": -0.44, "RPBE": -0.62, "PBEsol": -0.41}, {"member": "bare TiN(100)", "note": "1s of N in MeNH2, bonded to 2 H and C, and to Ti of the surface; counted from free MeNH2's N bonded to 2 H and C; its sort is unchecked against measurements", "r²SCAN": -1.47, "RPBE": -1.63, "PBEsol": -1.42}, {"member": "hydroxylated monoclinic HfO₂(-111), with 2.3 terminal OH and 2.3 bridging OH per nm²", "note": "1s of N in MeNH2, bonded to 2 H and C, and to Hf of the surface; counted from free MeNH2's N bonded to 2 H and C; its sort is unchecked against measurements", "r²SCAN": -0.39, "HSE06": -0.35, "PBEsol": -0.45}, {"member": "amorphous SiO₂ with 4.1 OH per nm²", "note": "1s of N in MeNH2 (which has no bond to the surface), bonded to 2 H and C; counted from free MeNH2's N bonded to 2 H and C; its sort is unchecked against measurements", "r²SCAN": 0.36, "HSE06": 0.36, "PBEsol": 0.3}, {"member": "α-cristobalite SiO₂(101) with 4.9 single silanols per nm²", "note": "1s of N in MeNH2 (which has no bond to the surface), bonded to 2 H and C; counted from free MeNH2's N bonded to 2 H and C; its sort is unchecked against measurements", "r²SCAN": 0.47, "HSE06": 0.48, "PBEsol": 0.44}], "agreement": {"margin": 0.1, "all methods": {"on_each_member's_sign": {"agree": 7, "disagree": 0, "too_close_to_tell": 1}, "on_each_pair's_order": {"agree": 24, "disagree": 0, "too_close_to_tell": 4}}, "PBEsol against r²SCAN": {"on_each_member's_sign": {"agree": 7, "disagree": 0, "too_close_to_tell": 1}, "on_each_pair's_order": {"agree": 24, "disagree": 0, "too_close_to_tell": 4}, "mean_difference": 0.00375, "mean_absolute_difference_as_percent_of_the_mean_size": 8.6, "mean_absolute_difference_in_changes_between_members_as_percent_of_their_mean_size": 8.8}, "RPBE against r²SCAN": {"on_each_member's_sign": {"agree": 5, "disagree": 0}, "on_each_pair's_order": {"agree": 8, "disagree": 0, "too_close_to_tell": 2}, "mean_difference": -0.168, "mean_absolute_difference_as_percent_of_the_mean_size": 32.1, "mean_absolute_difference_in_changes_between_members_as_percent_of_their_mean_size": 6.2}, "HSE06 against r²SCAN": {"on_each_member's_sign": {"agree": 3, "disagree": 0}, "on_each_pair's_order": {"agree": 3, "disagree": 0}, "mean_difference": 0.0167, "mean_absolute_difference_as_percent_of_the_mean_size": 4.1, "mean_absolute_difference_in_changes_between_members_as_percent_of_their_mean_size": 4.7}}}, {"quantity": "C 1s binding energy from the Fermi level, in eV", "methods_and_checks": ["Plane-wave PAW DFT in VASP 6.6.1, as the difference of total energies with and without a core hole, corrected on a surface for the hole's periodic images. Each functional takes the same structure, which r²SCAN+rVV10 in our DFT code relaxed, mostly from a learned potential's proposal. Each element's binding energies are tied to one measured line, so the functionals' agreement on their size shows little, and it's their changes between members that test them. The runs have a frozen core, and on our test molecules r²SCAN's 2p shifts of Al, Si, P and S were on average 6 to 7% larger than all-electron PySCF's, by up to 0.6 eV, and some metals' were off by as large a share or more. A small shift whose initial- and final-state parts nearly cancel can be off by a larger one. A member with unlike atoms of an element gives the sort that its note names. Unless the quantity names an element, that atom can be of another element from one member to the next, as the one that binds comes first. Outside metals each face has its own zero, its vacuum level, so a change of binding energy between faces includes that of their potentials, and spectra wouldn't show it as it stands. Members can differ in their site and coverage, and their own records have the known errors."], "members": [{"member": "bare Cu(111)", "note": "1s of C in MeNH2, bonded to 3 H and N; its sort is unchecked against measurements", "r²SCAN": 286.0, "RPBE": 285.99, "PBEsol": 285.87}, {"member": "bare Ru(0001)", "note": "1s of C in MeNH2, bonded to 3 H and N; its sort is unchecked against measurements", "r²SCAN": 285.7, "RPBE": 285.67, "PBEsol": 285.55}, {"member": "Ru(0001), with a quarter layer of O in hcp hollows (2×2)", "note": "1s of C in MeNH2, bonded to 3 H and N; its sort is unchecked against measurements", "r²SCAN": 285.67, "RPBE": 285.69, "PBEsol": 285.55}, {"member": "bare Mo(110)", "note": "1s of C in MeNH2, bonded to 3 H and N; its sort is unchecked against measurements", "r²SCAN": 285.98, "RPBE": 285.94, "PBEsol": 285.84}, {"member": "bare TiN(100)", "note": "1s of C in MeNH2, bonded to 3 H and N; its sort is unchecked against measurements", "r²SCAN": 287.29, "RPBE": 287.12, "PBEsol": 287.08}], "agreement": {"margin": 0.1, "all methods": {"on_each_member's_sign": {"agree": 5, "disagree": 0}, "on_each_pair's_order": {"agree": 8, "disagree": 0, "too_close_to_tell": 2}}, "RPBE against r²SCAN": {"on_each_member's_sign": {"agree": 5, "disagree": 0}, "on_each_pair's_order": {"agree": 8, "disagree": 0, "too_close_to_tell": 2}, "mean_difference": -0.046, "mean_absolute_difference_as_percent_of_the_mean_size": 0.0, "mean_absolute_difference_in_changes_between_members_as_percent_of_their_mean_size": 11.6}, "PBEsol against r²SCAN": {"on_each_member's_sign": {"agree": 5, "disagree": 0}, "on_each_pair's_order": {"agree": 8, "disagree": 0, "too_close_to_tell": 2}, "mean_difference": -0.15, "mean_absolute_difference_as_percent_of_the_mean_size": 0.1, "mean_absolute_difference_in_changes_between_members_as_percent_of_their_mean_size": 5.6}}}, {"quantity": "shift from free MeNH2's C bonded to 3 H and N, in eV", "methods_and_checks": ["Plane-wave PAW DFT in VASP 6.6.1, as the difference of total energies with and without a core hole, corrected on a surface for the hole's periodic images. Each functional takes the same structure, which r²SCAN+rVV10 in our DFT code relaxed, mostly from a learned potential's proposal. Each element's binding energies are tied to one measured line, so the functionals' agreement on their size shows little, and it's their changes between members that test them. The runs have a frozen core, and on our test molecules r²SCAN's 2p shifts of Al, Si, P and S were on average 6 to 7% larger than all-electron PySCF's, by up to 0.6 eV, and some metals' were off by as large a share or more. A small shift whose initial- and final-state parts nearly cancel can be off by a larger one. A member with unlike atoms of an element gives the sort that its note names. Unless the quantity names an element, that atom can be of another element from one member to the next, as the one that binds comes first. Outside metals each face has its own zero, its vacuum level, so a change of binding energy between faces includes that of their potentials, and spectra wouldn't show it as it stands. Members can differ in their site and coverage, and their own records have the known errors."], "members": [{"member": "bare Cu(111)", "note": "1s of C in MeNH2, bonded to 3 H and N; counted from free MeNH2's C bonded to 3 H and N; its sort is unchecked against measurements", "r²SCAN": -0.76, "RPBE": -0.97, "PBEsol": -0.82}, {"member": "bare Ru(0001)", "note": "1s of C in MeNH2, bonded to 3 H and N; counted from free MeNH2's C bonded to 3 H and N; its sort is unchecked against measurements", "r²SCAN": -0.86, "RPBE": -1.03, "PBEsol": -0.89}, {"member": "Ru(0001), with a quarter layer of O in hcp hollows (2×2)", "note": "1s of C in MeNH2, bonded to 3 H and N; counted from free MeNH2's C bonded to 3 H and N; its sort is unchecked against measurements", "r²SCAN": -0.73, "RPBE": -0.85, "PBEsol": -0.75}, {"member": "bare Mo(110)", "note": "1s of C in MeNH2, bonded to 3 H and N; counted from free MeNH2's C bonded to 3 H and N; its sort is unchecked against measurements", "r²SCAN": -0.99, "RPBE": -1.18, "PBEsol": -1.03}, {"member": "bare TiN(100)", "note": "1s of C in MeNH2, bonded to 3 H and N; counted from free MeNH2's C bonded to 3 H and N; its sort is unchecked against measurements", "r²SCAN": -1.61, "RPBE": -1.82, "PBEsol": -1.62}, {"member": "hydroxylated monoclinic HfO₂(-111), with 2.3 terminal OH and 2.3 bridging OH per nm²", "note": "1s of C in MeNH2, bonded to 3 H and N; counted from free MeNH2's C bonded to 3 H and N; its sort is unchecked against measurements", "r²SCAN": -0.39, "HSE06": -0.35, "PBEsol": -0.46}, {"member": "amorphous SiO₂ with 4.1 OH per nm²", "note": "1s of C in MeNH2 (which has no bond to the surface), bonded to 3 H and N; counted from free MeNH2's C bonded to 3 H and N; its sort is unchecked against measurements", "r²SCAN": 0.13, "HSE06": 0.14, "PBEsol": 0.07}, {"member": "α-cristobalite SiO₂(101) with 4.9 single silanols per nm²", "note": "1s of C in MeNH2 (which has no bond to the surface), bonded to 3 H and N; counted from free MeNH2's C bonded to 3 H and N; its sort is unchecked against measurements", "r²SCAN": -0.03, "HSE06": -0.04, "PBEsol": -0.09}], "agreement": {"margin": 0.1, "all methods": {"on_each_member's_sign": {"agree": 6, "disagree": 0, "too_close_to_tell": 2}, "on_each_pair's_order": {"agree": 26, "disagree": 0, "too_close_to_tell": 2}}, "PBEsol against r²SCAN": {"on_each_member's_sign": {"agree": 6, "disagree": 0, "too_close_to_tell": 2}, "on_each_pair's_order": {"agree": 26, "disagree": 0, "too_close_to_tell": 2}, "mean_difference": -0.0438, "mean_absolute_difference_as_percent_of_the_mean_size": 6.4, "mean_absolute_difference_in_changes_between_members_as_percent_of_their_mean_size": 4.0}, "RPBE against r²SCAN": {"on_each_member's_sign": {"agree": 5, "disagree": 0}, "on_each_pair's_order": {"agree": 8, "disagree": 0, "too_close_to_tell": 2}, "mean_difference": -0.18, "mean_absolute_difference_as_percent_of_the_mean_size": 18.2, "mean_absolute_difference_in_changes_between_members_as_percent_of_their_mean_size": 11.1}, "HSE06 against r²SCAN": {"on_each_member's_sign": {"agree": 2, "disagree": 0, "too_close_to_tell": 1}, "on_each_pair's_order": {"agree": 3, "disagree": 0}, "mean_difference": 0.0133, "mean_absolute_difference_as_percent_of_the_mean_size": 10.9, "mean_absolute_difference_in_changes_between_members_as_percent_of_their_mean_size": 9.6}}}, {"quantity": "shift from the substrate's own line, of a surface atom that the species has changed, in eV", "methods_and_checks": ["Plane-wave PAW DFT in VASP 6.6.1, as the difference of total energies with and without a core hole, corrected on a surface for the hole's periodic images. Each functional takes the same structure, which r²SCAN+rVV10 in our DFT code relaxed, mostly from a learned potential's proposal. Each element's binding energies are tied to one measured line, so the functionals' agreement on their size shows little, and it's their changes between members that test them. The runs have a frozen core, and on our test molecules r²SCAN's 2p shifts of Al, Si, P and S were on average 6 to 7% larger than all-electron PySCF's, by up to 0.6 eV, and some metals' were off by as large a share or more. A small shift whose initial- and final-state parts nearly cancel can be off by a larger one. A member with unlike atoms of an element gives the sort that its note names. Unless the quantity names an element, that atom can be of another element from one member to the next, as the one that binds comes first. Outside metals each face has its own zero, its vacuum level, so a change of binding energy between faces includes that of their potentials, and spectra wouldn't show it as it stands. Members can differ in their site and coverage, and their own records have the known errors."], "members": [{"member": "bare Cu(111)", "note": "2p3/2 of surface Cu bonded to 9 Cu, and to N of the species; its sort is unchecked against measurements", "r²SCAN": -0.3, "RPBE": -0.29, "PBEsol": -0.28}, {"member": "bare Ru(0001)", "note": "3d5/2 of surface Ru bonded to 9 Ru, and to N of the species; its sort is unchecked against measurements", "r²SCAN": -0.15, "RPBE": -0.15, "PBEsol": -0.12}, {"member": "Ru(0001), with a quarter layer of O in hcp hollows (2×2)", "note": "3d5/2 of surface Ru bonded to 9 Ru, and to N of the species; its sort is unchecked against measurements", "r²SCAN": -0.28, "RPBE": -0.26, "PBEsol": -0.23}, {"member": "bare Mo(110)", "note": "3d5/2 of surface Mo bonded to 10 Mo, and to N of the species; its sort is unchecked against measurements", "r²SCAN": -0.04, "RPBE": -0.08, "PBEsol": -0.08}, {"member": "bare TiN(100)", "note": "2p3/2 of surface Ti bonded to 5 N, and to N of the species; its sort is unchecked against measurements", "r²SCAN": 0.15, "RPBE": 0.11, "PBEsol": 0.11}, {"member": "hydroxylated monoclinic HfO₂(-111), with 2.3 terminal OH and 2.3 bridging OH per nm²", "note": "4f7/2 of surface Hf bonded to 6 O, and to N of the species; its sort is unchecked against measurements", "r²SCAN": 0.08, "HSE06": 0.09, "PBEsol": 0.08}], "agreement": {"margin": 0.1, "all methods": {"on_each_member's_sign": {"agree": 4, "disagree": 0, "too_close_to_tell": 2}, "on_each_pair's_order": {"agree": 12, "disagree": 0, "too_close_to_tell": 3}}, "PBEsol against r²SCAN": {"on_each_member's_sign": {"agree": 4, "disagree": 0, "too_close_to_tell": 2}, "on_each_pair's_order": {"agree": 12, "disagree": 0, "too_close_to_tell": 3}, "mean_difference": 0.00333, "mean_absolute_difference_as_percent_of_the_mean_size": 18.0, "mean_absolute_difference_in_changes_between_members_as_percent_of_their_mean_size": 19.8}, "RPBE against r²SCAN": {"on_each_member's_sign": {"agree": 4, "disagree": 0, "too_close_to_tell": 1}, "on_each_pair's_order": {"agree": 8, "disagree": 0, "too_close_to_tell": 2}, "mean_difference": -0.01, "mean_absolute_difference_as_percent_of_the_mean_size": 12.0, "mean_absolute_difference_in_changes_between_members_as_percent_of_their_mean_size": 14.9}}}, {"quantity": "N 1s binding energy from the clean face's vacuum level, in eV", "methods_and_checks": ["Plane-wave PAW DFT in VASP 6.6.1, as the difference of total energies with and without a core hole, corrected on a surface for the hole's periodic images. Each functional takes the same structure, which r²SCAN+rVV10 in our DFT code relaxed, mostly from a learned potential's proposal. Each element's binding energies are tied to one measured line, so the functionals' agreement on their size shows little, and it's their changes between members that test them. The runs have a frozen core, and on our test molecules r²SCAN's 2p shifts of Al, Si, P and S were on average 6 to 7% larger than all-electron PySCF's, by up to 0.6 eV, and some metals' were off by as large a share or more. A small shift whose initial- and final-state parts nearly cancel can be off by a larger one. A member with unlike atoms of an element gives the sort that its note names. Unless the quantity names an element, that atom can be of another element from one member to the next, as the one that binds comes first. Outside metals each face has its own zero, its vacuum level, so a change of binding energy between faces includes that of their potentials, and spectra wouldn't show it as it stands. Members can differ in their site and coverage, and their own records have the known errors."], "members": [{"member": "hydroxylated monoclinic HfO₂(-111), with 2.3 terminal OH and 2.3 bridging OH per nm²", "note": "1s of N in MeNH2, bonded to 2 H and C, and to Hf of the surface; its sort is unchecked against measurements", "r²SCAN": 404.71, "HSE06": 404.76, "PBEsol": 404.69}, {"member": "amorphous SiO₂ with 4.1 OH per nm²", "note": "1s of N in MeNH2 (which has no bond to the surface), bonded to 2 H and C; its sort is unchecked against measurements", "r²SCAN": 405.46, "HSE06": 405.47, "PBEsol": 405.45}, {"member": "α-cristobalite SiO₂(101) with 4.9 single silanols per nm²", "note": "1s of N in MeNH2 (which has no bond to the surface), bonded to 2 H and C; its sort is unchecked against measurements", "r²SCAN": 405.57, "HSE06": 405.59, "PBEsol": 405.59}], "agreement": {"margin": 0.1, "all methods": {"on_each_member's_sign": {"agree": 3, "disagree": 0}, "on_each_pair's_order": {"agree": 3, "disagree": 0}}, "HSE06 against r²SCAN": {"on_each_member's_sign": {"agree": 3, "disagree": 0}, "on_each_pair's_order": {"agree": 3, "disagree": 0}, "mean_difference": 0.0267, "mean_absolute_difference_as_percent_of_the_mean_size": 0.0, "mean_absolute_difference_in_changes_between_members_as_percent_of_their_mean_size": 4.7}, "PBEsol against r²SCAN": {"on_each_member's_sign": {"agree": 3, "disagree": 0}, "on_each_pair's_order": {"agree": 3, "disagree": 0}, "mean_difference": -0.00333, "mean_absolute_difference_as_percent_of_the_mean_size": 0.0, "mean_absolute_difference_in_changes_between_members_as_percent_of_their_mean_size": 4.7}}}, {"quantity": "C 1s binding energy from the clean face's vacuum level, in eV", "methods_and_checks": ["Plane-wave PAW DFT in VASP 6.6.1, as the difference of total energies with and without a core hole, corrected on a surface for the hole's periodic images. Each functional takes the same structure, which r²SCAN+rVV10 in our DFT code relaxed, mostly from a learned potential's proposal. Each element's binding energies are tied to one measured line, so the functionals' agreement on their size shows little, and it's their changes between members that test them. The runs have a frozen core, and on our test molecules r²SCAN's 2p shifts of Al, Si, P and S were on average 6 to 7% larger than all-electron PySCF's, by up to 0.6 eV, and some metals' were off by as large a share or more. A small shift whose initial- and final-state parts nearly cancel can be off by a larger one. A member with unlike atoms of an element gives the sort that its note names. Unless the quantity names an element, that atom can be of another element from one member to the next, as the one that binds comes first. Outside metals each face has its own zero, its vacuum level, so a change of binding energy between faces includes that of their potentials, and spectra wouldn't show it as it stands. Members can differ in their site and coverage, and their own records have the known errors."], "members": [{"member": "hydroxylated monoclinic HfO₂(-111), with 2.3 terminal OH and 2.3 bridging OH per nm²", "note": "1s of C in MeNH2, bonded to 3 H and N; its sort is unchecked against measurements", "r²SCAN": 291.22, "HSE06": 291.27, "PBEsol": 291.15}, {"member": "amorphous SiO₂ with 4.1 OH per nm²", "note": "1s of C in MeNH2 (which has no bond to the surface), bonded to 3 H and N; its sort is unchecked against measurements", "r²SCAN": 291.74, "HSE06": 291.76, "PBEsol": 291.69}, {"member": "α-cristobalite SiO₂(101) with 4.9 single silanols per nm²", "note": "1s of C in MeNH2 (which has no bond to the surface), bonded to 3 H and N; its sort is unchecked against measurements", "r²SCAN": 291.58, "HSE06": 291.58, "PBEsol": 291.52}], "agreement": {"margin": 0.1, "all methods": {"on_each_member's_sign": {"agree": 3, "disagree": 0}, "on_each_pair's_order": {"agree": 3, "disagree": 0}}, "HSE06 against r²SCAN": {"on_each_member's_sign": {"agree": 3, "disagree": 0}, "on_each_pair's_order": {"agree": 3, "disagree": 0}, "mean_difference": 0.0233, "mean_absolute_difference_as_percent_of_the_mean_size": 0.0, "mean_absolute_difference_in_changes_between_members_as_percent_of_their_mean_size": 9.6}, "PBEsol against r²SCAN": {"on_each_member's_sign": {"agree": 3, "disagree": 0}, "on_each_pair's_order": {"agree": 3, "disagree": 0}, "mean_difference": -0.06, "mean_absolute_difference_as_percent_of_the_mean_size": 0.0, "mean_absolute_difference_in_changes_between_members_as_percent_of_their_mean_size": 3.8}}}]}